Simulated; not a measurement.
{"formula": "Ba3Zn9Ga2", "space_group": "Immm", "property": "electric field gradients and quadrupole couplings", "method": {"name": "r²SCAN", "program": "dft", "known_error": "In our tests on 74 crystals, 83 quadrupole couplings of various elements lay typically 10% from the measured ones, and within 25% four times in five, though small ones can be far off."}, "notes": ["The gradients are for atoms at rest. Vzz is the tensor's principal value of largest size. A coupling is the size of eQVzz/h, for the isotope's tabulated quadrupole moment Q (Stone, IAEA, INDC(NDS)-0833, 2021). A site's number counts its element's sites in the structure's order."], "caution": "Some of these results are doubtful; see the notes after them.", "structure": {"cell": {"a": 4.337, "b": 8.174, "c": 18.628}, "sites": [["Ba", "2a", 0, 0, 0], ["Ba", "4i", 0, 0, 0.2535], ["Zn", "2d", 0.5, 0, 0.5], ["Zn", "8l", 0, 0.3352, 0.1185], ["Zn", "8l", 0, 0.3387, 0.3768], ["Ga", "4h", 0, 0.17, 0.5]], "relaxed_in": "r²SCAN", "starting_structure": "a calculated one from the Alexandria database"}, "values": {"sites": {"Ba1": {"Vzz_1e21_V_per_m2": 2.17, "asymmetry": 0.19, "isotope": "137Ba", "quadrupole_coupling_size_MHz": 12.4, "highest_NQR_line_MHz": 6.23}, "Ba2": {"Vzz_1e21_V_per_m2": -6.89, "asymmetry": 0.63, "isotope": "137Ba", "quadrupole_coupling_size_MHz": 39.3, "highest_NQR_line_MHz": 20.9}, "Zn1": {"Vzz_1e21_V_per_m2": -1.85, "asymmetry": 0.66, "isotope": "67Zn", "quadrupole_coupling_size_MHz": 5.45, "highest_NQR_line_MHz": 1.52}, "Zn2": {"Vzz_1e21_V_per_m2": -4.07, "asymmetry": 0.37, "isotope": "67Zn", "quadrupole_coupling_size_MHz": 12.0, "highest_NQR_line_MHz": 3.51}, "Zn3": {"Vzz_1e21_V_per_m2": 3.75, "asymmetry": 0.84, "isotope": "67Zn", "quadrupole_coupling_size_MHz": 11.1, "highest_NQR_line_MHz": 3.01}, "Ga": {"Vzz_1e21_V_per_m2": 3.38, "asymmetry": 0.97, "Vzz_axis": "along c", "isotope": "69Ga", "quadrupole_coupling_size_MHz": 14.0, "highest_NQR_line_MHz": 7.99}}}, "ground_state": {"method": "r²SCAN", "program": "dft", "energy_above_hull_meV_per_atom": 133, "magnetic_order": "none"}, "notes_on_the_results": {"notes": ["By Löwdin's projections, Ga's p orbital along the axis of Vzz holds 1.03 electrons, and the two across it 0.96 each on average. These counts move charge from anions to cations, so they compare only between sites with like neighbours, and to about 0.03 electron. In our tests an imbalance of under 0.2 electron followed the gradient poorly.", "At Ba1, Ba2, Zn1, Zn2 and Zn3, a coarser mesh of k-points may change the gradient by up to a quarter, or by 0.04 × 10²¹ V/m² where it is small.", "Where the asymmetry is near 1, Vzz's sign and axis say little.", "The remaining notes are on the crystal's structure and ground state.", "The crystal's relaxation moved far from the starting structure.", "Started from a learned potential's guess instead, DFT relaxes the crystal into another form, with space group Immm and 22.82 Å³ per atom, which is 17 meV per atom lower, and which the energy above the hull doesn't count."]}, "run_times": {"this_property": ["r²SCAN single point with electric field gradients, 2 runs (14 atoms): 26 s (288 k-points) and 28 s (648 k-points) on 16 vCPUs (Intel Xeon).", "r²SCAN single point (14 atoms, 288 k-points): 30 s on 16 vCPUs (Intel Xeon).", "Together these used 22 vCPU-minutes."]}}